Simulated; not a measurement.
{"formula": "LiTlAgCl3", "space_group": "P2_1/m", "property": "effective masses", "method": {"name": "r²SCAN+rVV10 without spin–orbit coupling or phonons, as the bare bands' conductivity masses, averaged over each edge's carriers at 300 K", "program": "The DFT code and BoltzTraP2 26.3.1", "known_error": "We have no test on bands as narrow as its holes', whose masses depend strongly on the functional, and whose real carriers often hop as small polarons, while in our tests the electrons' masses of 12 semiconductors were 8% off HSE06's."}, "notes": ["A carrier's mass is the harmonic mean over directions.", "The distance to the next band is the least at one k-point, among the states within 0.1 eV of the edge.", "Spin–orbit coupling on its heavy atoms can change the masses markedly.", "Coordinates of k are in the reciprocal axes of the conventional cell.", "The remaining notes are on the crystal's structure and ground state.", "r²SCAN+rVV10 puts Cu's and Ag's filled d levels too high, so such a compound's gap is typically 1 to 2 eV too narrow, and can close."], "caution": "The crystal's structure or ground state is in some doubt; see the notes after the results.", "structure": {"cell": {"a": 7.44, "b": 3.752, "c": 10.777, "beta": 110.42}, "sites": [["Li", "2e", 0.1936, 0.25, 0.0867], ["Tl", "2e", 0.7912, 0.25, 0.2852], ["Ag", "2e", 0.6214, 0.25, 0.6451], ["Cl", "2e", 0.015, 0.25, 0.8588], ["Cl", "2e", 0.2479, 0.25, 0.4712], ["Cl", "2e", 0.5677, 0.25, 0.8644]], "relaxed_in": "r²SCAN+rVV10", "starting_structure": "a calculated one from the Alexandria database"}, "values": {"electron_mass_mₑ": 1.1, "electron_masses_by_direction_mₑ": {"along b": 0.66, "at 14° from a": 1.2, "at 14° from the normal to the ab plane": 3.0}, "electron_density_of_states_mass_mₑ": 1.1, "effective_density_of_conduction_states_at_300_K_per_cm3": 3e+19, "conduction_bottom_at": "zone-boundary point k = (0.5, 0, −0.5)", "distance_to_the_next_conduction_band_eV": 0.57, "hole_mass_mₑ": 3.7, "hole_masses_by_direction_mₑ": {"along b": 2.1, "at 2° from a": 4.2, "at 2° from the normal to the ab plane": 12}, "hole_density_of_states_mass_mₑ": 8.1, "effective_density_of_valence_states_at_300_K_per_cm3": 5.8e+20, "valence_top_at": "near k = (0.42, 0.15, −0.06)", "distance_to_the_next_valence_band_eV": 0.0}, "ground_state": {"method": "r²SCAN+rVV10", "program": "dft", "energy_above_hull_meV_per_atom": 53, "magnetic_order": "none"}, "notes_on_the_results": {"notes": ["The remaining notes are on the crystal's structure and ground state.", "The crystal's relaxation moved far from the starting structure."]}, "run_times": {"this_property": ["r²SCAN+rVV10 single point with band energies, 6 runs (12 atoms, 36 k-points): from 4 s (bands at 107 k-points) to 28 s (bands at 320 k-points) on 16 vCPUs, summing to 82 s.", "r²SCAN+rVV10 single point with band energies (12 atoms, 36 k-points, bands at 1 k-point): 11 s on 4 vCPUs (Intel Xeon).", "BoltzTraP2, band interpolation and Boltzmann transport (12 atoms, 7 bands, 660 irreducible k-points): 23 s on 4 vCPUs (AMD EPYC).", "Together these used 24 vCPU-minutes."]}}